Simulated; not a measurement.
{"formula": "Fe15Ir", "space_group": "Pm-3m", "property": "optical response and colour of a metal", "method": {"name": "r²SCAN", "program": "dft", "known_error": "In our tests on 21 metals, its reflectance near 633 nm missed the measured one by 4 percentage points in the median, but by 19 to 28 in copper, TiN and AuAl₂, and in an earlier test by 38 in VN."}, "notes": ["The spectrum is that of independent particles, without local fields or spin–orbit coupling. The free electrons' damping isn't calculated, but taken as 0.1 eV. The transitions between bands are smeared by 0.1 eV, and their lifetimes, which would smooth peaks and dips, are left out.", "A reflectance is a flat surface's at normal incidence, and the colour is that of its mirror reflection in daylight. They and ε are means over polarisations. The film is free-standing and has that mean ε, and the sunlight is AM1.5G. The sphere is far smaller than the wavelength, and a value for a range is a mean over photon energy. The dip is the lowest clear local minimum from 390 to 750 nm, and its place is only rough.", "These are the figures of the magnetic order that is given, and can change much with that order. The plasma energy and colour can be far off if the moments are false.", "The lowest plasmon is taken as the first energy at which ε₁ rises through zero with an ε₂ under 2, or under 5 if that zero is sharp. The strongest peak of energy loss can lie far higher. Over 8 eV ε₁ often grazes zero, so the plasmon can be many eV wide, and another zero could have counted. Its energy hasn't been tested against measurement.", "The remaining notes are on the crystal's structure and ground state.", "r²SCAN can give a metal moments that are too large, or that the real one lacks, and can choose the wrong order."], "structure": {"cell": {"a": 5.762}, "sites": [["Fe", "1a", 0, 0, 0], ["Fe", "3c", 0, 0.5, 0.5], ["Fe", "3d", 0.5, 0, 0], ["Fe", "8g", 0.2468, 0.2468, 0.2468], ["Ir", "1b", 0.5, 0.5, 0.5]], "relaxed_in": "r²SCAN", "starting_structure": "a calculated one, made by putting other elements into a structure from the Materials Project or the Crystallography Open Database and relaxing it with the learned potential PET-OMat"}, "values": {"unscreened_plasma_energy_of_free_electrons_eV": 5.23, "lowest_plasmon_eV": 16.06, "interband_onset_eV": null, "reflectance_percent": {"450 nm": 49, "550 nm": 53, "633 nm": 55, "650 nm": 55}, "permittivity_at_633_nm": {"ε1": -1.4, "ε2": 20}, "dip_in_reflectance": {"wavelength_nm": 390, "reflectance_percent": 46}, "interband_ε2": {"0.5 eV": 55, "0.75 eV": 28, "1 eV": 24, "1.25 eV": 23, "1.5 eV": 23, "2 eV": 19, "3 eV": 15, "5 eV": 6.2}, "plasmonic_quality_−ε1/ε2_at_633_nm": 0.07, "colour_CIELAB": {"L*": 78, "a*": 0, "b*": 4, "C*": 4}, "sunlight_absorbed_by_an_opaque_piece_percent": 39, "daylight_through_a_10_nm_film_percent": 24, "absorption_of_a_small_sphere_in_water_um2_per_um3": {"400 to 700 nm": 15, "700 to 1350 nm": 5.7}, "mean_interband_ε2_from_800_to_2500_nm": 27}, "ground_state": {"method": "r²SCAN", "program": "dft", "energy_above_hull_meV_per_atom": 0, "magnetic_order": "ferromagnetic"}, "notes_on_the_results": {"notes": ["The DFT code found the electrons' ground state again for the spectrum, with its own PAW datasets, at the structure that an earlier build had relaxed. The spectrum's ε₁ includes, at each photon energy, the part from the empty bands above those that are summed, and from the atoms' cores where their datasets allow that.", "The mean ε₁ first rises through zero at 2.73 eV, but with an ε₂ of 15 that is too damped to count as a plasmon. The lowest zero that is sharp, or has little loss, is the plasmon at 16.06 eV.", "Up to 8 eV, the mean ε₂ of the transitions between bands has a local peak of 21 at 3.6 eV. It is already over 1 at 0.3 eV, the lowest energy that is looked at, so no onset is given. A clear window, in which it stays under 1 just above the plasmon, is looked for only where the plasmon lies under 5 eV.", "The absorption of a small sphere of it in water has no strong, clear peak between 0.5 and 5 eV, but rises to 85 μm² per μm³ by 5 eV. The sphere's plasmon needs ε₁ near −3.5 and a small ε₂."]}, "run_times": {"this_property": ["r²SCAN single point with independent-particle optics (16 atoms, 1,024 k-points, 142 empty bands, k·p interpolation between the k-points, spin-polarised): 99 s on 16 vCPUs (Intel Xeon)."]}}